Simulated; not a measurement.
{"material": "Au₃In on InGaAs₂(110)", "family": "metallic compounds on III–V and II–VI semiconductors", "design": {"semiconductor": "InGaAs2", "face": "(110)", "contact": "Au3In"}, "name": "Au₃In on InGaAs₂(110)", "semiconductor": "InGaAs2", "semiconductor_face": "(110)", "contact": "Au3In", "contact_structure": "relaxed from COD 1510500", "contact_space_group": "Pmmn", "spin": "none, so any magnetic order is left out", "terminating_element": null, "segregated_element": null, "method": "Periodic cells of alternating semiconductor and contact, each with two interfaces and its own orientation of the contact, which takes the strain. The learned potential PET-MAD chose each cell's endings and arrangement. Our DFT code then relaxed all but the semiconductor's middle in r²SCAN (with that build's own PAW datasets, at 480 eV). That build's own runs of the bulk crystals set its energies and levels against tables of the crystals' lattices, energies of formation and HSE06 band edges. Those tables and the comparison with measurements were made beforehand, with older builds of our DFT code. A barrier joins r²SCAN's Fermi level to the bulk's HSE06 band edges through the electrostatic potential in that middle, with spin–orbit coupling in the valence edge. It and the interface energy are means of the cell's two interfaces. The interface energy is against the bulk semiconductor and the strained contact, whose strain energy is the learned potential's, at the chemical potentials given, which are in the middle of any range that is left free, and against the pure element for any added atoms. That with no reservoir has each cell at the potentials that favour it least, of those that the two crystals allow with the difference between the two mixed elements held as given. A relaxation has settled once its forces are under 0.12 eV/Å and the next step promises under 0.03 eV, or once they are under 0.35 eV/Å and two steps have gained under 0.03 eV.", "check_against_measurements": {"summary": "This method failed its comparison with measurements on such contacts. Against 47 published barriers of cleanly laid contacts on III–V crystals, nearly all pure metals and two on an antimony-covered face, it was 0.30 eV off (root mean square), and 0.19 eV too low on average. The difference between two contacts on one crystal was 0.22 eV off, which is worse than the 0.17 eV of predicting none, though the difference between two semiconductors under one metal did beat that. These compounds, the ordered alloys and interface energies are unchecked. So these values are this method's, and aren't known to be a real contact's.", "properties": {}}, "notes": ["arsenic's chemical potential is against its layers as r²SCAN relaxed them, which lie much further apart than in grey arsenic", "every interface is clean and at 0 K; the search lets the outer 3 to 4 Å of each crystal mix, which for a reactive metal can take up most or all of the contact, as that may be only 11 Å thick", "the search is short and can miss the lowest arrangement, and the barriers have no image lowering or band bending", "the k-mesh is shifted to leave out the zone's centre, so states at a band's very edge aren't sampled; a negative barrier means that the Fermi level lies in the band, and its size is rough", "VASP supplied the band edges' small steps from the k-mesh to the true extrema, and the spin–orbit shift", "the two mixed elements' chemical potentials differ as the energies of formation of InAs and GaAs do, or as nearly as the contact allows", "InGaAs₂ is an ordered crystal, which stands for the alloy with equal parts"], "caution": "Some of these results are doubtful; see the notes after them.", "electron_barrier_eV": 0.16, "hole_barrier_eV": 0.35, "hse06_band_gap_eV": 0.52, "interface_energy_J_per_m2": 0.32, "interface_energy_with_no_reservoir_J_per_m2": 0.42, "values_are": "means over the cells", "cells_without_a_result": 0, "barrier_standard_error_eV": 0.1, "barrier_standard_error_is": "from the 0.14 eV by which such a contact's cells usually scatter", "chemical_potentials_against_the_elements_eV": {"In": -0.29, "Ga": -0.42, "As": -0.44, "Au": -0.1}, "cells": [{"contact_face": "(110)", "contact_strains_percent": [-1.1, -5.7], "area_angstrom2": 73.8, "formula": "As39Au36Ga18In37", "electron_barrier_eV": 0.14, "hole_barrier_eV": 0.38, "interface_energy_J_per_m2": 0.22, "k_mesh": [4, 4, 1], "largest_force_eV_per_angstrom": 0.066, "relaxation_settled": true, "thickest_mixed_layer_angstrom": 0.0, "contact_atoms": 51, "contact_atoms_over_3.6_angstrom_from_the_semiconductors": 33, "structure_from_the_learned_potential": {"lattice_angstrom": [[4.154, 5.92, 0.0], [-8.308, 5.92, 0.0], [2.051, 1.844, 41.499]], "species": ["Au", "Au", "Au", "Au", "Au", "Au", "In", "Au", "Au", "Au", "In", "Au", "Au", "Au", "In", "In", "In", "In", "In", "In", "As", "As", "As", "As", "As", "Ga", "As", "Ga", "Ga", "As", "As", "As", "In", "In", "In", "Ga", "Ga", "Ga", "As", "As", "As", "As", "In", "As", "In", "As", "In", "Ga", "As", "Ga", "As", "Ga", "As", "As", "In", "As", "In", "As", "In", "Ga", "As", "Ga", "As", "Ga", "As", "As", "In", "As", "In", "As", "In", "Ga", "As", "Ga", "As", "Ga", "As", "As", "As", "As", "In", "In", "In", "Ga", "Ga", "Ga", "As", "As", "As", "As", "As", "As", "In", "In", "In", "In", "In", "In", "Au", "Au", "Au", "Au", "Au", "Au", "Au", "Au", "Au", "Au", "Au", "Au", "In", "In", "In", "In", "Au", "Au", "Au", "Au", "Au", "Au", "Au", "Au", "Au", "Au", "Au", "Au", "In", "In", "In", "In"], "cartesian_positions_angstrom": [[-2.021, 3.218, -19.349], [-6.236, 6.491, -19.072], [-1.071, 7.278, -19.178], [-0.692, 0.764, -18.464], [-3.824, 7.741, -18.286], [0.894, 5.684, -17.809], [-5.166, 9.993, -17.488], [-4.068, 3.27, -17.388], [-1.954, 5.25, -17.365], [-2.402, 10.484, -17.059], [-0.038, 3.195, -17.128], [-6.052, 7.672, -16.274], [-2.167, 7.849, -16.09], [-2.078, 1.703, -16.003], [-4.171, 5.71, -15.779], [-8.132, 6.17, -15.354], [-0.19, 6.249, -15.254], [-6.219, 8.782, -13.77], [-2.032, 8.859, -13.619], [-2.094, 2.904, -13.607], [-4.129, 4.548, -13.397], [-4.161, 10.402, -13.345], [0.016, 4.472, -13.344], [-6.236, 7.29, -11.544], [-2.051, 7.284, -11.487], [-4.142, 5.947, -11.38], [2.077, 7.269, -11.466], [-4.158, 11.829, -11.335], [0.012, 5.893, -11.327], [-4.152, 4.57, -9.331], [-4.147, 10.462, -9.302], [0.006, 4.538, -9.29], [-6.226, 8.867, -9.419], [-2.061, 8.878, -9.392], [-2.085, 2.963, -9.385], [-4.152, 5.93, -7.257], [-4.152, 11.849, -7.25], [0.003, 5.929, -7.245], [-6.228, 7.296, -7.297], [-2.072, 7.295, -7.286], [2.078, 7.294, -7.286], [-4.154, 4.557, -5.193], [-2.077, 8.88, -5.193], [-4.154, 10.478, -5.193], [-6.231, 8.88, -5.193], [0.0, 4.557, -5.193], [-2.077, 2.96, -5.193], [-4.154, 5.92, -3.116], [-2.077, 7.283, -3.116], [-8.308, 5.92, -3.116], [-6.231, 7.283, -3.116], [0.0, 5.92, -3.116], [2.077, 7.283, -3.116], [-4.154, 4.557, -1.038], [-2.077, 8.88, -1.038], [-4.154, 10.478, -1.038], [-6.231, 8.88, -1.038], [0.0, 4.557, -1.038], [-2.077, 2.96, -1.038], [-4.154, 5.92, 1.038], [-2.077, 7.283, 1.038], [-8.308, 5.92, 1.038], [-6.231, 7.283, 1.038], [-0.0, 5.92, 1.038], [2.077, 7.283, 1.038], [-4.154, 4.557, 3.116], [-2.077, 8.88, 3.116], [-4.154, 10.478, 3.116], [-6.231, 8.88, 3.116], [0.0, 4.557, 3.116], [-2.077, 2.96, 3.116], [-4.154, 5.92, 5.193], [-2.077, 7.283, 5.193], [-8.308, 5.92, 5.193], [-6.231, 7.283, 5.193], [-0.0, 5.92, 5.193], [2.077, 7.283, 5.193], [-4.157, 10.45, 7.231], [-4.141, 4.547, 7.238], [-0.02, 4.527, 7.229], [-6.243, 8.862, 7.302], [-2.067, 8.867, 7.302], [-2.088, 2.924, 7.309], [-4.16, 11.824, 9.264], [-4.122, 5.923, 9.268], [-0.032, 5.875, 9.28], [-6.222, 7.244, 9.389], [2.04, 7.217, 9.399], [-2.053, 7.314, 9.444], [-0.047, 4.346, 11.216], [-4.2, 10.436, 11.294], [-4.076, 4.647, 11.357], [-2.037, 8.986, 11.549], [-6.237, 8.754, 11.556], [-2.17, 2.816, 11.554], [-3.565, 6.387, 13.38], [-4.221, 11.884, 13.492], [-0.324, 5.46, 13.563], [-6.009, 7.45, 13.919], [1.618, 7.339, 13.903], [-1.198, 8.011, 13.967], [-3.694, 9.07, 14.498], [-0.149, 2.677, 14.434], [-2.63, 4.188, 14.683], [2.084, 4.431, 14.88], [-5.41, 4.767, 15.087], [-3.808, 11.317, 16.28], [0.25, 8.217, 16.348], [-0.423, 4.652, 16.416], [-4.749, 7.242, 16.476], [1.886, 6.098, 17.179], [-2.427, 8.862, 17.166], [-3.212, 5.029, 17.351], [0.91, 2.132, 17.127], [-1.058, 6.645, 18.293], [-5.107, 9.477, 18.263], [-1.785, 2.718, 18.276], [-5.854, 5.465, 18.368], [0.55, 4.263, 19.129], [-3.623, 7.31, 19.393], [-0.303, 9.167, 19.463], [3.976, 6.245, 19.18], [-2.157, 4.887, 20.258], [-6.267, 7.619, 20.366], [1.203, 6.87, 20.279], [-2.86, 10.062, 20.55], [-0.675, 2.425, 21.043], [-4.625, 5.583, 21.544], [-1.489, 7.397, 21.465], [2.689, 4.512, 21.083]]}, "structure_relaxed_in_r2scan": {"lattice_angstrom": [[4.154, 5.92, 0.0], [-8.308, 5.92, 0.0], [2.041, 1.839, 41.424]], "species": ["Au", "Au", "Au", "Au", "Au", "Au", "In", "Au", "Au", "Au", "In", "Au", "Au", "Au", "In", "In", "In", "In", "In", "In", "As", "As", "As", "As", "As", "Ga", "As", "Ga", "Ga", "As", "As", "As", "In", "In", "In", "Ga", "Ga", "Ga", "As", "As", "As", "As", "In", "As", "In", "As", "In", "Ga", "As", "Ga", "As", "Ga", "As", "As", "In", "As", "In", "As", "In", "Ga", "As", "Ga", "As", "Ga", "As", "As", "In", "As", "In", "As", "In", "Ga", "As", "Ga", "As", "Ga", "As", "As", "As", "As", "In", "In", "In", "Ga", "Ga", "Ga", "As", "As", "As", "As", "As", "As", "In", "In", "In", "In", "In", "In", "Au", "Au", "Au", "Au", "Au", "Au", "Au", "Au", "Au", "Au", "Au", "Au", "In", "In", "In", "In", "Au", "Au", "Au", "Au", "Au", "Au", "Au", "Au", "Au", "Au", "Au", "Au", "In", "In", "In", "In"], "cartesian_positions_angstrom": [[-1.964, 3.157, -19.298], [-6.241, 6.549, -19.083], [-1.044, 7.304, -19.189], [-0.658, 0.722, -18.398], [-3.835, 7.707, -18.289], [0.895, 5.669, -17.811], [-5.169, 9.956, -17.466], [-4.066, 3.315, -17.454], [-1.931, 5.29, -17.425], [-2.386, 10.489, -17.11], [-0.043, 3.203, -17.059], [-6.02, 7.644, -16.251], [-2.177, 7.866, -16.1], [-2.103, 1.714, -16.006], [-4.141, 5.665, -15.818], [-8.12, 6.166, -15.38], [-0.199, 6.281, -15.236], [-6.231, 8.767, -13.769], [-2.049, 8.842, -13.63], [-2.112, 2.916, -13.603], [-4.153, 4.555, -13.402], [-4.184, 10.4, -13.353], [0.005, 4.467, -13.339], [-6.241, 7.286, -11.525], [-2.065, 7.288, -11.471], [-4.148, 5.942, -11.384], [2.07, 7.269, -11.461], [-4.16, 11.83, -11.347], [0.0, 5.896, -11.333], [-4.155, 4.573, -9.326], [-4.154, 10.466, -9.304], [0.0, 4.546, -9.287], [-6.236, 8.867, -9.418], [-2.066, 8.879, -9.386], [-2.088, 2.964, -9.386], [-4.154, 5.927, -7.258], [-4.154, 11.848, -7.253], [0.001, 5.93, -7.245], [-6.231, 7.297, -7.297], [-2.075, 7.295, -7.285], [2.077, 7.296, -7.286], [-4.154, 4.557, -5.193], [-2.077, 8.88, -5.193], [-4.154, 10.478, -5.193], [-6.231, 8.88, -5.193], [0.0, 4.557, -5.193], [-2.077, 2.96, -5.193], [-4.154, 5.92, -3.116], [-2.077, 7.283, -3.116], [-8.308, 5.92, -3.116], [-6.231, 7.283, -3.116], [0.0, 5.92, -3.116], [2.077, 7.283, -3.116], [-4.154, 4.557, -1.038], [-2.077, 8.88, -1.038], [-4.154, 10.478, -1.038], [-6.231, 8.88, -1.038], [0.0, 4.557, -1.038], [-2.077, 2.96, -1.038], [-4.154, 5.92, 1.038], [-2.077, 7.283, 1.038], [-8.308, 5.92, 1.038], [-6.231, 7.283, 1.038], [0.0, 5.92, 1.038], [2.077, 7.283, 1.038], [-4.154, 4.557, 3.116], [-2.077, 8.88, 3.116], [-4.154, 10.478, 3.116], [-6.231, 8.88, 3.116], [0.0, 4.557, 3.116], [-2.077, 2.96, 3.116], [-4.154, 5.92, 5.193], [-2.077, 7.283, 5.193], [-8.308, 5.92, 5.193], [-6.231, 7.283, 5.193], [0.0, 5.92, 5.193], [2.077, 7.283, 5.193], [-4.157, 10.456, 7.229], [-4.145, 4.551, 7.236], [-0.023, 4.536, 7.234], [-6.245, 8.866, 7.302], [-2.069, 8.863, 7.309], [-2.093, 2.927, 7.31], [-4.166, 11.837, 9.259], [-4.124, 5.923, 9.272], [-0.036, 5.876, 9.298], [-6.223, 7.249, 9.375], [2.033, 7.23, 9.388], [-2.062, 7.324, 9.448], [-0.047, 4.352, 11.23], [-4.227, 10.459, 11.279], [-4.089, 4.66, 11.371], [-2.066, 9.006, 11.571], [-6.244, 8.745, 11.571], [-2.168, 2.832, 11.558], [-3.562, 6.366, 13.447], [-4.24, 11.865, 13.508], [-0.345, 5.453, 13.599], [-6.03, 7.423, 13.927], [1.577, 7.346, 13.881], [-1.254, 8.007, 13.973], [-3.737, 9.092, 14.515], [-0.174, 2.625, 14.479], [-2.598, 4.174, 14.721], [2.078, 4.431, 14.898], [-5.4, 4.756, 15.13], [-3.821, 11.295, 16.312], [0.216, 8.27, 16.348], [-0.393, 4.575, 16.438], [-4.671, 7.227, 16.461], [1.856, 6.119, 17.138], [-2.436, 8.851, 17.177], [-3.184, 5.033, 17.389], [1.022, 2.133, 17.128], [-1.018, 6.632, 18.24], [-5.08, 9.439, 18.33], [-1.785, 2.689, 18.264], [-5.842, 5.456, 18.311], [0.586, 4.256, 19.124], [-3.562, 7.292, 19.443], [-0.304, 9.174, 19.428], [3.96, 6.27, 19.109], [-2.093, 4.902, 20.224], [-6.266, 7.592, 20.351], [1.194, 6.878, 20.275], [-2.858, 10.112, 20.489], [-0.654, 2.412, 20.999], [-4.618, 5.561, 21.507], [-1.483, 7.371, 21.442], [2.702, 4.564, 21.068]]}}, {"contact_face": "(010)", "contact_strains_percent": [5.3, -4.3], "area_angstrom2": 98.4, "formula": "As51Au68Ga24In53", "electron_barrier_eV": 0.19, "hole_barrier_eV": 0.33, "interface_energy_J_per_m2": 0.43, "rough_electron_barriers_at_the_semiconductors_upper_and_lower_faces_from_the_field_in_its_middle_eV": [0.25, 0.13], "k_mesh": [4, 2, 1], "largest_force_eV_per_angstrom": 0.048, "relaxation_settled": true, "thickest_mixed_layer_angstrom": 2.0, "contact_atoms": 92, "contact_atoms_over_3.6_angstrom_from_the_semiconductors": 68, "structure_from_the_learned_potential": {"lattice_angstrom": [[4.154, 5.92, 0.0], [-12.462, 5.92, 0.0], [-1.323, -1.294, 45.637]], "species": ["Au", "Au", "Au", "Au", "Au", "Au", "Au", "Au", "In", "In", "In", "Au", "Au", "Au", "Au", "Au", "In", "In", "Au", "Au", "In", "Au", "In", "As", "In", "As", "As", "In", "Ga", "As", "As", "Ga", "As", "Ga", "Ga", "As", "As", "As", "As", "As", "In", "In", "In", "In", "Ga", "Ga", "Ga", "Ga", "As", "As", "As", "As", "As", "In", "As", "In", "As", "In", "As", "In", "Ga", "As", "Ga", "As", "Ga", "As", "Ga", "As", "As", "In", "As", "In", "As", "In", "As", "In", "Ga", "As", "Ga", "As", "Ga", "As", "Ga", "As", "As", "In", "As", "In", "As", "In", "As", "In", "Ga", "As", "Ga", "As", "Ga", "As", "Ga", "As", "As", "As", "As", "As", "In", "In", "In", "In", "Ga", "Ga", "Ga", "Ga", "As", "As", "As", "As", "As", "As", "As", "As", "In", "In", "In", "In", "Au", "Au", "In", "Au", "In", "Au", "Au", "In", "In", "Au", "Au", "Au", "Au", "Au", "Au", "Au", "In", "Au", "In", "In", "Au", "Au", "In", "Au", "Au", "Au", "Au", "Au", "Au", "Au", "Au", "Au", "In", "In", "In", "In", "Au", "Au", "Au", "Au", "Au", "Au", "Au", "Au", "Au", "Au", "Au", "Au", "In", "In", "In", "In", "Au", "Au", "Au", "Au", "Au", "Au", "Au", "Au", "Au", "Au", "Au", "Au", "In", "In", "In", "In", "Au", "Au", "Au", "Au"], "cartesian_positions_angstrom": [[-2.692, 2.658, -18.491], [2.521, 4.267, -18.201], [-8.421, 5.533, -18.181], [-1.716, 5.392, -17.969], [-3.664, 7.414, -18.043], [-7.816, 8.321, -17.96], [-0.288, 0.872, -18.148], [-5.571, 5.308, -17.267], [-5.089, 2.554, -16.973], [-6.533, 10.569, -16.835], [-0.437, 3.306, -16.716], [-7.56, 3.719, -16.098], [-10.377, 7.813, -16.24], [-5.585, 7.929, -15.97], [1.568, 4.796, -15.724], [-2.444, 1.696, -15.839], [-7.971, 6.675, -15.511], [-3.442, 5.942, -15.581], [4.063, 6.072, -15.461], [-0.758, 6.428, -15.148], [-1.98, 8.609, -13.83], [-8.128, 4.688, -13.573], [-10.276, 8.772, -13.651], [-0.001, 4.576, -13.461], [-6.112, 8.885, -13.503], [-4.191, 4.508, -13.436], [-8.221, 10.497, -13.462], [-2.079, 2.91, -13.48], [-8.329, 5.885, -11.42], [-10.382, 7.28, -11.48], [-2.082, 7.294, -11.51], [-8.289, 11.812, -11.376], [-6.206, 7.255, -11.443], [-4.131, 5.887, -11.385], [0.007, 5.917, -11.373], [-2.053, 1.326, -11.412], [-8.307, 4.572, -9.334], [-8.286, 10.47, -9.315], [-0.001, 4.556, -9.321], [-4.146, 4.546, -9.323], [-10.377, 8.896, -9.387], [-2.085, 8.889, -9.404], [-6.214, 8.874, -9.358], [-2.07, 2.954, -9.348], [-8.308, 5.931, -7.256], [-8.3, 11.848, -7.255], [-0.002, 5.929, -7.256], [-4.146, 5.924, -7.259], [-10.382, 7.299, -7.294], [-2.075, 7.3, -7.298], [-6.224, 7.283, -7.274], [-2.073, 1.361, -7.267], [-8.308, 4.557, -5.193], [-6.231, 8.88, -5.193], [-4.154, 4.557, -5.193], [-6.231, 2.96, -5.193], [-8.308, 10.478, -5.193], [-10.385, 8.88, -5.193], [0.0, 4.557, -5.193], [-2.077, 2.96, -5.193], [-8.308, 5.92, -3.116], [-6.231, 7.283, -3.116], [-4.154, 5.92, -3.116], [-2.077, 7.283, -3.116], [-12.462, 5.92, -3.116], [-10.385, 7.283, -3.116], [0.0, 5.92, -3.116], [-2.077, 1.363, -3.116], [-8.308, 4.557, -1.038], [-6.231, 8.88, -1.038], [-4.154, 4.557, -1.038], [-6.231, 2.96, -1.038], [-8.308, 10.478, -1.038], [-10.385, 8.88, -1.038], [0.0, 4.557, -1.038], [-2.077, 2.96, -1.038], [-8.308, 5.92, 1.038], [-6.231, 7.283, 1.038], [-4.154, 5.92, 1.038], [-2.077, 7.283, 1.038], [-12.462, 5.92, 1.038], [-10.385, 7.283, 1.038], [0.0, 5.92, 1.038], [-2.077, 1.363, 1.038], [-8.308, 4.557, 3.116], [-6.231, 8.88, 3.116], [-4.154, 4.557, 3.116], [-2.077, 8.88, 3.116], [-8.308, 10.478, 3.116], [-10.385, 8.88, 3.116], [0.0, 4.557, 3.116], [-2.077, 2.96, 3.116], [-8.308, 5.92, 5.193], [-6.231, 7.283, 5.193], [-4.154, 5.92, 5.193], [-2.077, 7.283, 5.193], [-12.462, 5.92, 5.193], [-10.385, 7.283, 5.193], [0.0, 5.92, 5.193], [-2.077, 1.363, 5.193], [-4.149, 4.518, 7.221], [-0.008, 4.548, 7.24], [-8.301, 4.53, 7.244], [-8.33, 10.496, 7.279], [-6.258, 8.902, 7.258], [-10.393, 8.871, 7.299], [-2.073, 8.845, 7.306], [-2.068, 2.924, 7.313], [-4.175, 5.883, 9.255], [-8.303, 5.915, 9.285], [0.023, 5.895, 9.302], [-8.314, 11.818, 9.384], [-6.237, 7.273, 9.306], [-10.381, 7.262, 9.384], [-2.086, 7.25, 9.412], [-2.088, 1.369, 9.451], [0.094, 4.381, 11.253], [-4.22, 4.68, 11.404], [-8.378, 4.657, 11.445], [-8.256, 10.46, 11.459], [-6.146, 8.791, 11.44], [-2.126, 8.883, 11.501], [-2.132, 3.016, 11.547], [-10.253, 8.716, 11.593], [-4.931, 6.631, 12.886], [-9.428, 6.408, 13.034], [0.071, 5.732, 13.492], [-2.266, 7.201, 13.69], [-12.308, 6.097, 13.719], [-2.22, 1.79, 13.949], [-7.194, 4.843, 13.948], [-7.051, 7.835, 14.157], [-4.601, 3.153, 14.423], [-9.632, 8.698, 14.435], [0.159, 3.016, 14.776], [-2.226, 4.602, 14.866], [-4.309, 8.497, 15.153], [-6.234, 10.521, 15.16], [2.043, 5.307, 15.451], [-4.901, 5.696, 15.589], [-7.838, 5.121, 16.645], [-11.466, 6.73, 16.524], [-2.477, 6.678, 16.768], [-1.632, 1.953, 16.827], [-6.52, 7.75, 16.913], [-0.316, 4.796, 17.019], [-8.676, 9.583, 16.887], [-5.579, 3.346, 17.051], [1.088, 2.788, 18.475], [0.059, 7.292, 18.404], [-5.053, 5.842, 18.484], [-6.213, 10.409, 18.177], [-9.073, 7.073, 18.253], [2.245, 5.484, 18.449], [-2.868, 4.05, 18.26], [-3.992, 8.602, 18.331], [-11.75, 6.285, 19.845], [-0.36, 4.764, 19.932], [-5.49, 3.36, 19.945], [-6.504, 7.862, 19.866], [-8.754, 9.507, 19.925], [-1.545, 2.045, 19.914], [-2.544, 6.537, 19.852], [-7.719, 5.099, 19.838], [-9.132, 7.066, 21.347], [2.241, 5.517, 21.5], [-2.919, 4.056, 21.402], [-3.903, 8.552, 21.383], [1.076, 2.847, 21.496], [0.004, 7.252, 21.406], [-5.116, 5.874, 21.423], [-6.127, 10.321, 21.359], [-8.758, 9.506, 22.95], [-1.536, 2.076, 22.944], [-2.602, 6.554, 22.95], [-7.722, 5.139, 22.881], [-11.766, 6.285, 22.938], [-0.403, 4.779, 22.995], [-5.507, 3.406, 22.919], [-6.445, 7.895, 22.927], [1.037, 2.809, 24.51], [0.036, 7.26, 24.308], [-5.11, 5.881, 24.455], [-6.205, 10.3, 24.505], [-9.191, 7.016, 24.362], [2.272, 5.515, 24.543], [-2.964, 4.018, 24.495], [-3.886, 8.622, 24.475], [-11.6, 6.254, 26.217], [-0.395, 4.786, 26.069], [-5.541, 3.367, 25.936], [-6.414, 7.864, 26.036], [-8.777, 9.361, 25.917], [-1.46, 2.104, 25.966], [-2.662, 6.515, 25.97], [-7.631, 5.245, 25.883]]}, "structure_relaxed_in_r2scan": {"lattice_angstrom": [[4.154, 5.92, 0.0], [-12.462, 5.92, 0.0], [-1.304, -1.194, 45.502]], "species": ["Au", "Au", "Au", "Au", "Au", "Au", "Au", "Au", "In", "In", "In", "Au", "Au", "Au", "Au", "Au", "In", "In", "Au", "Au", "In", "Au", "In", "As", "In", "As", "As", "In", "Ga", "As", "As", "Ga", "As", "Ga", "Ga", "As", "As", "As", "As", "As", "In", "In", "In", "In", "Ga", "Ga", "Ga", "Ga", "As", "As", "As", "As", "As", "In", "As", "In", "As", "In", "As", "In", "Ga", "As", "Ga", "As", "Ga", "As", "Ga", "As", "As", "In", "As", "In", "As", "In", "As", "In", "Ga", "As", "Ga", "As", "Ga", "As", "Ga", "As", "As", "In", "As", "In", "As", "In", "As", "In", "Ga", "As", "Ga", "As", "Ga", "As", "Ga", "As", "As", "As", "As", "As", "In", "In", "In", "In", "Ga", "Ga", "Ga", "Ga", "As", "As", "As", "As", "As", "As", "As", "As", "In", "In", "In", "In", "Au", "Au", "In", "Au", "In", "Au", "Au", "In", "In", "Au", "Au", "Au", "Au", "Au", "Au", "Au", "In", "Au", "In", "In", "Au", "Au", "In", "Au", "Au", "Au", "Au", "Au", "Au", "Au", "Au", "Au", "In", "In", "In", "In", "Au", "Au", "Au", "Au", "Au", "Au", "Au", "Au", "Au", "Au", "Au", "Au", "In", "In", "In", "In", "Au", "Au", "Au", "Au", "Au", "Au", "Au", "Au", "Au", "Au", "Au", "Au", "In", "In", "In", "In", "Au", "Au", "Au", "Au"], "cartesian_positions_angstrom": [[-2.727, 2.558, -18.492], [2.5, 4.168, -18.091], [-8.49, 5.559, -18.137], [-1.704, 5.302, -17.901], [-3.642, 7.354, -18.027], [-7.757, 8.304, -18.053], [-0.32, 0.772, -18.18], [-5.598, 5.32, -17.256], [-5.109, 2.582, -16.931], [-6.598, 10.581, -16.82], [-0.458, 3.175, -16.681], [-7.593, 3.727, -16.131], [-10.397, 7.76, -16.248], [-5.612, 7.958, -16.036], [1.455, 4.789, -15.683], [-2.536, 1.667, -15.817], [-7.964, 6.673, -15.543], [-3.501, 5.896, -15.575], [4.0, 6.079, -15.443], [-0.853, 6.404, -15.157], [-1.989, 8.593, -13.849], [-8.105, 4.677, -13.572], [-10.228, 8.741, -13.678], [0.056, 4.571, -13.428], [-6.102, 8.91, -13.553], [-4.162, 4.467, -13.403], [-8.225, 10.511, -13.448], [-2.009, 2.903, -13.505], [-8.314, 5.882, -11.43], [-10.365, 7.286, -11.474], [-2.076, 7.314, -11.489], [-8.272, 11.824, -11.371], [-6.19, 7.272, -11.482], [-4.114, 5.905, -11.393], [0.027, 5.952, -11.377], [-2.033, 1.347, -11.404], [-8.293, 4.583, -9.318], [-8.274, 10.469, -9.317], [0.013, 4.576, -9.325], [-4.143, 4.562, -9.324], [-10.37, 8.896, -9.392], [-2.079, 8.894, -9.389], [-6.193, 8.874, -9.381], [-2.061, 2.976, -9.35], [-8.305, 5.937, -7.251], [-8.295, 11.844, -7.257], [0.006, 5.931, -7.254], [-4.144, 5.925, -7.257], [-10.38, 7.304, -7.294], [-2.07, 7.3, -7.293], [-6.218, 7.292, -7.284], [-2.065, 1.369, -7.276], [-8.308, 4.557, -5.193], [-6.231, 8.88, -5.193], [-4.154, 4.557, -5.193], [-6.231, 2.96, -5.193], [-8.308, 10.478, -5.193], [-10.385, 8.88, -5.193], [0.0, 4.557, -5.193], [-2.077, 2.96, -5.193], [-8.308, 5.92, -3.116], [-6.231, 7.283, -3.116], [-4.154, 5.92, -3.116], [-2.077, 7.283, -3.116], [-12.462, 5.92, -3.116], [-10.385, 7.283, -3.116], [0.0, 5.92, -3.116], [-2.077, 1.363, -3.116], [-8.308, 4.557, -1.038], [-6.231, 8.88, -1.038], [-4.154, 4.557, -1.038], [-6.231, 2.96, -1.038], [-8.308, 10.478, -1.038], [-10.385, 8.88, -1.038], [0.0, 4.557, -1.038], [-2.077, 2.96, -1.038], [-8.308, 5.92, 1.038], [-6.231, 7.283, 1.038], [-4.154, 5.92, 1.038], [-2.077, 7.283, 1.038], [-12.462, 5.92, 1.038], [-10.385, 7.283, 1.038], [0.0, 5.92, 1.038], [-2.077, 1.363, 1.038], [-8.308, 4.557, 3.116], [-6.231, 8.88, 3.116], [-4.154, 4.557, 3.116], [-2.077, 8.88, 3.116], [-8.308, 10.478, 3.116], [-10.385, 8.88, 3.116], [0.0, 4.557, 3.116], [-2.077, 2.96, 3.116], [-8.308, 5.92, 5.193], [-6.231, 7.283, 5.193], [-4.154, 5.92, 5.193], [-2.077, 7.283, 5.193], [-12.462, 5.92, 5.193], [-10.385, 7.283, 5.193], [0.0, 5.92, 5.193], [-2.077, 1.363, 5.193], [-4.138, 4.518, 7.224], [0.002, 4.566, 7.26], [-8.296, 4.537, 7.246], [-8.324, 10.512, 7.285], [-6.254, 8.908, 7.258], [-10.385, 8.883, 7.294], [-2.069, 8.846, 7.311], [-2.054, 2.923, 7.326], [-4.168, 5.889, 9.255], [-8.297, 5.908, 9.298], [0.043, 5.909, 9.34], [-8.302, 11.839, 9.398], [-6.231, 7.27, 9.292], [-10.367, 7.281, 9.379], [-2.074, 7.252, 9.414], [-2.074, 1.399, 9.485], [0.122, 4.423, 11.311], [-4.232, 4.673, 11.384], [-8.356, 4.641, 11.43], [-8.184, 10.468, 11.466], [-6.103, 8.734, 11.468], [-2.124, 8.867, 11.542], [-2.107, 3.062, 11.609], [-10.203, 8.761, 11.587], [-4.879, 6.556, 12.963], [-9.413, 6.434, 12.994], [0.093, 5.698, 13.619], [-2.269, 7.181, 13.703], [-12.291, 6.11, 13.739], [-2.18, 1.772, 13.996], [-7.262, 4.818, 13.996], [-7.056, 7.82, 14.135], [-4.614, 3.121, 14.46], [-9.646, 8.706, 14.434], [0.161, 2.988, 14.932], [-2.241, 4.571, 14.891], [-4.362, 8.441, 15.204], [-6.193, 10.534, 15.148], [2.102, 5.274, 15.493], [-4.915, 5.633, 15.649], [-7.888, 5.045, 16.668], [-11.561, 6.632, 16.58], [-2.483, 6.683, 16.742], [-1.722, 1.894, 16.88], [-6.602, 7.645, 16.904], [-0.327, 4.816, 17.033], [-8.575, 9.629, 16.874], [-5.558, 3.308, 17.098], [0.983, 2.736, 18.523], [0.019, 7.248, 18.484], [-5.083, 5.798, 18.525], [-6.218, 10.352, 18.352], [-9.175, 7.089, 18.074], [2.174, 5.418, 18.45], [-2.876, 4.045, 18.22], [-4.045, 8.527, 18.242], [-11.828, 6.258, 19.885], [-0.398, 4.721, 19.975], [-5.501, 3.359, 19.978], [-6.517, 7.838, 19.906], [-8.78, 9.438, 19.805], [-1.599, 2.05, 19.899], [-2.557, 6.512, 19.836], [-7.747, 5.081, 19.679], [-9.162, 7.022, 21.18], [2.263, 5.542, 21.418], [-2.953, 4.052, 21.422], [-3.886, 8.58, 21.306], [1.146, 2.872, 21.533], [-0.019, 7.218, 21.377], [-5.074, 5.914, 21.428], [-6.101, 10.32, 21.407], [-8.716, 9.53, 22.804], [-1.544, 2.085, 22.894], [-2.581, 6.584, 22.926], [-7.653, 5.166, 22.751], [-11.775, 6.307, 22.916], [-0.451, 4.746, 22.964], [-5.474, 3.428, 22.886], [-6.448, 7.911, 22.92], [1.056, 2.803, 24.487], [0.044, 7.247, 24.223], [-5.073, 5.921, 24.433], [-6.188, 10.326, 24.49], [-9.164, 7.041, 24.131], [2.288, 5.51, 24.385], [-2.979, 4.024, 24.534], [-3.881, 8.653, 24.375], [-11.58, 6.309, 26.129], [-0.38, 4.754, 25.98], [-5.593, 3.376, 25.813], [-6.402, 7.916, 25.982], [-8.771, 9.373, 25.76], [-1.468, 2.076, 25.891], [-2.612, 6.523, 25.93], [-7.644, 5.285, 25.734]]}}], "notes_on_the_results": {"notes": ["at electron barriers under 0.17 eV the Fermi level is inside r²SCAN's own conduction band, whose electrons may hold the barrier up", "in 1 of its 2 cells the two crystals have mixed, so the interface isn't abrupt: the barrier there is that of the mixed layer found, and not of the contact's own crystal and face, and the interface energy includes the heat of that reaction, as far as this thin cell and short search let it go", "the search could add or remove atoms at the chemical potentials given, as if from a reservoir, and the interface energy includes what that gained; had the two crystals been their only source, with pure elements left over or the alloy's proportions shifted, the same cells would give 0.42 J/m², or less if those elements reacted in turn", "the calculated gap is 0.2 to 0.4 eV narrower than the measured one"]}, "run_times": ["structure search with the learned potential PET-MAD, 2 runs (130 to 196 atoms): 527 to 577 s each on 16 vCPUs (Intel Xeon).", "r²SCAN relaxation of a contact's cell in our DFT code (130 atoms): 240 s on 16 vCPUs (Intel Xeon).", "r²SCAN single point of a contact's cell in our DFT code (130 atoms): 224 s on 32 vCPUs (AMD EPYC).", "r²SCAN single point of the bulk semiconductor in our DFT code (4 atoms): 7 s on 16 vCPUs (Intel Xeon).", "r²SCAN single points of the bulk references in our DFT code, 6 runs (1 to 8 atoms): 4 to 9 s each on 8 vCPUs (AMD EPYC, Intel Xeon).", "r²SCAN relaxation of a contact's cell in our DFT code (196 atoms): 473 s on 32 vCPUs (Intel Xeon).", "r²SCAN single point of a contact's cell in our DFT code (196 atoms): 160 s on 60 vCPUs (AMD EPYC)."]}